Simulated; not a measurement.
{"formula": "Zr8C5", "space_group": "R-3m", "property": "optical response and colour of a metal", "method": {"name": "r²SCAN", "program": "dft", "known_error": "In our tests on 21 metals, its reflectance near 633 nm missed the measured one by 4 percentage points in the median, but by 19 to 28 in copper, TiN and AuAl₂, and in an earlier test by 38 in VN."}, "notes": ["The spectrum is that of independent particles, without local fields or spin–orbit coupling. The free electrons' damping isn't calculated, but taken as 0.1 eV. The transitions between bands are smeared by 0.1 eV, and their lifetimes, which would smooth peaks and dips, are left out.", "A reflectance is a flat surface's at normal incidence, and the colour is that of its mirror reflection in daylight. They and ε are means over polarisations. The film is free-standing and has that mean ε, and the sunlight is AM1.5G. The sphere is far smaller than the wavelength, and a value for a range is a mean over photon energy.", "The lowest plasmon is taken as the first energy at which ε₁ rises through zero with an ε₂ under 2, or under 5 if that zero is sharp. The strongest peak of energy loss can lie far higher. Over 8 eV ε₁ often grazes zero, so the plasmon can be many eV wide, and another zero could have counted. Its energy hasn't been tested against measurement."], "structure": {"cell": {"a": 6.665, "c": 16.312}, "sites": [["Zr", "6c", 0, 0, 0.2433], ["Zr", "18h", 0.1624, 0.8376, 0.0874], ["C", "3a", 0, 0, 0], ["C", "3b", 0, 0, 0.5], ["C", "9d", 0.5, 0, 0.5]], "relaxed_in": "r²SCAN", "starting_structure": "a calculated one, made by putting other elements into a structure from the Materials Project or the Crystallography Open Database and relaxing it with the learned potential PET-OMat"}, "values": {"unscreened_plasma_energy_of_free_electrons_eV": 2.16, "least_unscreened_plasma_energy_over_polarisations_eV": 2.0, "polarisation_of_plasmon_and_onset": "across c", "lowest_plasmon_eV": 16.64, "interband_onset_eV": null, "reflectance_percent": {"450 nm": 37, "550 nm": 40, "633 nm": 45, "650 nm": 46}, "permittivity_at_633_nm": {"ε1": 2.4, "ε2": 14}, "interband_ε2": {"0.5 eV": 56, "0.75 eV": 34, "1 eV": 27, "1.25 eV": 21, "1.5 eV": 15, "2 eV": 14, "3 eV": 11, "5 eV": 9.3}, "colour_CIELAB": {"L*": 70, "a*": 4, "b*": 4, "C*": 6}, "sunlight_absorbed_by_an_opaque_piece_percent": 51, "daylight_through_a_10_nm_film_percent": 37, "width_of_hyperbolic_range_eV": 0.0, "absorption_of_a_small_sphere_in_water_um2_per_um3": {"400 to 700 nm": 16, "700 to 1350 nm": 7.3}, "mean_interband_ε2_from_800_to_2500_nm": 28}, "ground_state": {"method": "r²SCAN", "program": "dft", "energy_above_hull_meV_per_atom": 26, "magnetic_order": "none"}, "notes_on_the_results": {"notes": ["The free electrons' plasma energy is 2.16 eV (2.2 across c and 2.0 along c). The plasmon is given for light polarised across c, where the crystal conducts best. That polarisation's ε₁ first rises through zero at 1.50 eV, but with an ε₂ of 13 that is too damped to count as a plasmon. The lowest zero that is sharp, or has little loss, is the plasmon at 16.64 eV.", "For light polarised across c, the ε₂ of the transitions between bands is already over 1 at 0.3 eV, the lowest energy that is looked at, so no onset is given. A clear window, in which it stays under 1 just above the plasmon, is looked for only where the plasmon lies under 5 eV.", "At 633 nm, depending on the polarisation, it reflects 44% across c and 49% along c, a contrast of 6 points by the unrounded values.", "The absorption of a small sphere of it in water has no strong, clear peak between 0.5 and 5 eV, but rises to 42 μm² per μm³ by 5 eV. The sphere's plasmon needs ε₁ near −3.5 and a small ε₂.", "From 0.61 eV to 1.49 eV, ε₁ is negative for one polarisation and positive for another, and that is the widest of several such stretches. But to count as hyperbolic it has to be larger in size than ε₂ in both, and no such range is 0.05 eV wide. Within that stretch it comes nearest at 1.21 eV, where ε is −7.0 + 22i across c and 7.7 + 24i along c."]}, "run_times": {"this_property": ["r²SCAN single point with independent-particle optics (13 atoms, 7×7×7 k-mesh, 103 empty bands): 23 min on 4 vCPUs (AMD EPYC)."]}}